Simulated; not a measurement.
{"formula": "Y3Rh2Au", "space_group": "P4/mmm", "property": "electric field gradients and quadrupole couplings", "method": {"name": "r²SCAN", "program": "dft", "known_error": "In our tests on 74 crystals, 83 quadrupole couplings of various elements lay typically 10% from the measured ones, and within 25% four times in five, though small ones can be far off."}, "notes": ["Spin–orbit coupling is left out, which can move the gradients at and beside Au. In our tests it moved some heavy elements' by next to nothing, and Bi's in Bi₂Se₃ by over half."], "caution": "Some of these results are doubtful; see the notes after them.", "values": {"sites": null}, "structure": {"cell": {"a": 3.441, "c": 10.641}, "sites": [["Y", "1a", 0, 0, 0], ["Y", "2g", 0, 0, 0.3202], ["Rh", "2h", 0.5, 0.5, 0.1623], ["Au", "1d", 0.5, 0.5, 0.5]], "relaxed_in": "r²SCAN", "starting_structure": "a calculated one from the Alexandria database"}, "ground_state": {"method": "r²SCAN", "program": "dft", "energy_above_hull_meV_per_atom": 18, "magnetic_order": "none"}, "notes_on_the_results": {"notes": ["The gradients are for atoms at rest. Vzz is the tensor's principal value of largest size, in 10²¹ V/m², and η its asymmetry. C_Q is the size of eQVzz/h, for ¹⁹⁷Au, which has spin 3/2 and Q = +547 mb (Stone, IAEA, INDC(NDS)-0833, 2021). A site's number counts its element's sites in the structure's order. None is given as a value, since a gradient at Au didn't settle.", "The gradient at Au didn't settle, since its Vzz of about +0.24 changes by 0.88 on a coarser mesh of k-points.", "Vzz at other sites: Y1 −0.81, Y2 −1.40, Rh +0.25.", "At another element's site that isn't called unsure, a coarser mesh of k-points may change the gradient by up to a quarter, or by 0.04 × 10²¹ V/m² where it is small."]}, "run_times": {"this_property": ["r²SCAN single point with electric field gradients (6 atoms, 3,240 k-points, 800 eV cutoff): 23 s on 16 vCPUs (AMD EPYC).", "r²SCAN single point with electric field gradients (6 atoms, 1,452 k-points, 800 eV cutoff): 39 s on 4 vCPUs (AMD EPYC).", "Together these used 8.7 vCPU-minutes."]}}